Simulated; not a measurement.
{"formula": "Ta2AlC", "space_group": "P6_3/mmc", "property": "the optical frequencies, with the atoms that move in each", "method": {"name": "lattice dynamics at Γ, starting from the crystal as relaxed in PBE+D3", "program": "our DFT code", "run_in": "PBE+D3", "as_run": ["Our DFT code calculated the vibrations at Γ by perturbation theory in PBE+D3, for the relaxed crystal."], "in_general": "The harmonic frequencies at the zone centre of the primitive cell are calculated in the ground state's own method and magnetic order, for a metal or an insulator. They leave out the longitudinal shift, anharmonicity and the rest of the zone, so they can't show that a crystal is stable. Against 15 or more crystals' measurements, r²SCAN's and HSE06's highest frequency was typically 2 or 3% off, more if soft. Our DFT code gives the force constants, or VASP the forces on displaced atoms, from which our own scripts take them. The scripts impose the crystal's symmetry and the acoustic sum rule, and find the modes."}, "notes": ["Our DFT code calculated the vibrations at Γ by perturbation theory in PBE+D3, for the relaxed crystal."], "structure": {"cell": {"a": 3.065, "c": 13.833}, "sites": [["Ta", "4f", "1/3", "2/3", 0.5909], ["Al", "2c", "1/3", "2/3", 0.25], ["C", "2a", 0, 0, 0]], "relaxed_in": "PBE+D3", "starting_structure": "a calculated one from the Materials Project"}, "values": {"lowest_optical_vibration_at_Γ_in_cm⁻¹": 66, "highest_vibration_at_Γ_without_the_longitudinal_shift_in_cm⁻¹": 677}, "notes_on_the_results": {"notes": ["Optical vibrations at Γ in cm⁻¹, each with the element that has the largest share of its kinetic energy: 66 (×2, 97% Ta), 98 (97% Ta), 117 (×2, 88% Ta), 135 (×2, 100% Ta), 171 (94% Ta), 194 (×2, 93% Al), 195 (×2, 88% Al), 201 (100% Ta), 353 (94% Al), 367 (93% Al), 655 (97% C), 656 (97% C), 676 (×2, 97% C), 677 (×2, 97% C).", "Each element's frequency in cm⁻¹, if one of its atoms moved in every primitive cell, all in step, with the other atoms held, as a root mean square over sites and directions: Ta 146, Al 253 and C 660. That leaves out the forces between an atom and its own copies, the nearest 3.1 Å away, so an atom that moved alone could be far faster. The root mean square of all the frequencies at Γ, with the three acoustic ones as zero, is 368 cm⁻¹."]}, "run_times": {"this_calculation": ["Our DFT code, PBE+D3 DFPT Γ-point phonons with their ground state (8 atoms, 1,024 k-points): 27 s on 16 vCPUs (AMD EPYC)."]}}